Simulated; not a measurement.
{"formula": "C7H7N3O2S", "space_group": "P-1", "property": "relaxed structure and formation energy", "method": {"name": "r²SCAN+rVV10", "program": "dft", "known_error": "On molecular and organic crystals with hydrogen in our tests, none with a Hubbard U, it put 14 formation energies 0.1 eV per atom below their measured enthalpies, and made volumes 5% too small, on average. Its competing phases and elements may have used any of our builds. Put on one zero, their energies agreed within 0.13 meV per atom in nine of ten, but about one magnetic run in fifty ended in another state."}, "notes": ["The hull is built from a list of measured and predicted phases of these elements, in the same method. Most of those were relaxed by a learned potential and then loosely by DFT, which in a few left the potential's cell as it was.", "The formation energy leaves out zero-point energy, which matters with so much hydrogen, and in our tests those of compounds rich in N–H bonds lay 0.06 to 0.19 eV per atom below their measured enthalpies.", "The cohesive energy is relative to free atoms, and not to free molecules.", "An organic compound can lie far above the hull and still keep, since its bonds change only over high barriers.", "The groups are judged by their atoms' distances, and leave out bonds to metals.", "A label such as C1 counts that element's sites, in the structure's order.", "The formation energy is relative to graphite, H₂ molecules, O₂ molecules, N₂ molecules and orthorhombic S₈.", "Our list of phases has no other structure of this formula, so none was compared."], "caution": "Some of these results are doubtful; see the notes after them.", "values": {"formation_energy_eV_per_atom": -0.107, "energy_above_hull_meV_per_atom": 325, "cohesive_energy_eV_per_atom": 4.78, "band_gap_eV": 1.87, "gap_is_direct": false, "least_direct_gap_eV": 1.91, "density_g_per_cm3": 1.61, "volume_Å3_per_atom": 10.15, "magnetic_order": "none", "covalent_groups_of_non_metals_per_formula_unit": {"C7H7N3O2S": 1}, "dimensions_of_bonding": 0, "is_polar": false, "nearest_neighbours_Å": {"H–N": 1.02, "C–H": 1.08, "O–N": 1.23, "C–N": 1.33, "C–S": 1.69}, "neighbours": {"C1, C3, C4 and C6": "1 H at 1.08 Å and 2 C at 1.38 to 1.40 Å (C–C–C 119 to 120°)", "C2 and C5": "1 N at 1.39 to 1.44 Å and 2 C at 1.39 to 1.40 Å", "C7": "2 N at 1.33 and 1.36 Å (119° apart) and 1 S at 1.69 Å", "H1 and H6": "1 N at 1.02 Å, facing 1 S at 2.39 to 2.45 Å (N–H···S 157 to 163°)", "H2, H3, H4 and H5": "1 C at 1.08 Å", "H7": "1 N at 1.02 Å, facing 1 O at 1.93 Å (N–H···O 171°)", "O1 and O2": "1 N at 1.23 to 1.24 Å", "N1": "1 H at 1.02 Å and 2 C at 1.36 and 1.39 Å (C–N–C 129°)", "N2": "2 O at 1.23 and 1.24 Å (123° apart) and 1 C at 1.44 Å", "N3": "2 H at 1.02 Å (116° apart) and 1 C at 1.33 Å", "S": "1 C at 1.69 Å"}, "lowest_mixture_of_other_formulas": [{"formula": "NH4CH2O2N", "space_group": "Ibam", "share_of_atoms": 0.432, "formation_energy_eV_per_atom": -0.731, "structure_is_from": "the Materials Project"}, {"formula": "C", "share_of_atoms": 0.311}, {"formula": "(NH4)2S5", "space_group": "P2_1/c", "share_of_atoms": 0.134, "formation_energy_eV_per_atom": -0.3, "structure_is_from": "the Materials Project"}, {"formula": "(NH4)2SO4", "space_group": "Pna2_1", "share_of_atoms": 0.08, "formation_energy_eV_per_atom": -0.92, "structure_is_from": "the Materials Project"}, {"formula": "N2", "space_group": "P4_2/mnm", "share_of_atoms": 0.043, "formation_energy_eV_per_atom": -0.047, "structure_is_from": "the Materials Project"}], "energy_above_that_mixture_meV_per_atom": 325}, "measured": ["The calculation began from the structure of COD 8102327 (Zeitschrift für Kristallographie - New Crystal Structures 223, 411, 2008).", "Measured: volume 11.12 Å³/atom (294 K, diffraction)."], "structure": {"cell": {"a": 7.244, "b": 8.528, "c": 7.662, "alpha": 72.07, "beta": 71.05, "gamma": 68.16}, "sites": [["C", "2i", 0.1801, 0.233, 0.2247], ["C", "2i", 0.2157, 0.261, 0.0281], ["C", "2i", 0.1925, 0.3517, 0.3052], ["C", "2i", 0.2549, 0.4142, 0.9127], ["C", "2i", 0.236, 0.501, 0.1883], ["C", "2i", 0.2644, 0.5344, -0.007], ["C", "2i", 0.2925, 0.095, 0.7846], ["H", "2i", 0.0981, 0.0706, 0.0435], ["H", "2i", 0.146, 0.1163, 0.3138], ["H", "2i", 0.1708, 0.3285, 0.4563], ["H", "2i", 0.2726, 0.4413, 0.7615], ["H", "2i", 0.2912, 0.6546, 0.9068], ["H", "2i", 0.4678, 0.8905, 0.4426], ["H", "2i", 0.5306, 0.1903, 0.7395], ["O", "2i", 0.2525, 0.5861, 0.4396], ["O", "2i", 0.2898, 0.7568, 0.1635], ["N", "2i", 0.1971, 0.1376, 0.9562], ["N", "2i", 0.2592, 0.6218, 0.2697], ["N", "2i", 0.4549, 0.1466, 0.6825], ["S", "2i", 0.2014, 0.9784, 0.7081]], "relaxed_in": "r²SCAN+rVV10", "before_relaxation": {"source": "a measured one from the Crystallography Open Database", "space_group": "P-1", "cell": {"a": 8.112, "b": 8.163, "c": 8.175, "alpha": 72.67, "beta": 63.26, "gamma": 68.74}, "sites": [["C", "2i", 0.1872, 0.2227, 0.2173], ["C", "2i", 0.2045, 0.2697, 0.0351], ["C", "2i", 0.2055, 0.3361, 0.3008], ["C", "2i", 0.2404, 0.4314, 0.9343], ["C", "2i", 0.2425, 0.4941, 0.1983], ["C", "2i", 0.2594, 0.5459, 0.0169], ["C", "2i", 0.2822, 0.1053, 0.787], ["H", "2i", 0.098, 0.107, 0.018], ["H", "2i", 0.1631, 0.1141, 0.2846], ["H", "2i", 0.1928, 0.3055, 0.4242], ["H", "2i", 0.2518, 0.4632, 0.8113], ["H", "2i", 0.2829, 0.655, 0.9509], ["H", "2i", 0.495, 0.892, 0.41], ["H", "2i", 0.498, 0.196, 0.726], ["O", "2i", 0.2667, 0.5636, 0.4396], ["O", "2i", 0.3035, 0.7541, 0.1887], ["N", "2i", 0.1785, 0.1518, 0.9566], ["N", "2i", 0.2709, 0.6119, 0.2836], ["N", "2i", 0.4422, 0.1529, 0.6844], ["S", "2i", 0.2067, 0.9838, 0.712]]}}, "notes_on_the_results": {"notes": ["DFT reaches this structure both by itself and after a learned potential has taken the relaxation's first steps. No distortion of lower symmetry was looked for, except any that an order of spins or orbitals brings, so the crystal may be unstable against one.", "Its volume ends 9% smaller and its cell's a ends 11% shorter than in the measured structure from which it began. The calculation leaves out thermal and zero-point expansion.", "The strongest bonds, judged by their lengths, form separate C₇H₇O₂N₃S groups, and the shortest contact between those is H–O at 1.93 Å. Between atoms other than H it is O–N at 2.94 Å.", "No moments survive from a start with parallel spins.", "The band gap is indirect, from Γ to the zone-boundary point k = (0, 0, 0.5). The least direct gap lies at the zone-boundary point k = (0, 0, 0.5). Here k is in the reciprocal axes of the conventional cell.", "In our tests on crystals of molecules, so narrow a gap in r²SCAN+rVV10 was typically 25 to 40% narrower than HSE06's, which may itself be too narrow."]}, "run_times": {"relaxation_and_ground_state": ["The learned potential PET-MAD, first guess at the structure, which DFT may not use (40 atoms): 28 s on 4 vCPUs (AMD EPYC).", "r²SCAN+rVV10 single point, 2 runs (40 atoms, 3×3×3 k-mesh, spin-polarised): 12 s each on 16 vCPUs (AMD EPYC).", "r²SCAN+rVV10 relaxation, 5 runs (40 atoms): from 13 s (36 k-points, 2 steps) to 35 s (3×3×3 k-mesh, 16 steps) on 16 vCPUs (AMD EPYC), summing to 1.9 min.", "r²SCAN+rVV10 single point with band energies, 3 runs (40 atoms, 36 k-points): from 8 s (bands at 15 k-points) to 20 s (bands at 125 k-points) on 16 vCPUs (AMD EPYC), summing to 39 s.", "Together these used 48 vCPU-minutes."]}}